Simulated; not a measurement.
{"formula": "KCaSnCl5", "space_group": "C2/c", "property": "Mössbauer parameters", "of": {"nucleus": "119Sn"}, "method": {"name": "r²SCAN+rVV10", "program": "dft", "known_error": "In our tests its isomer shifts missed 27 measured ones by 0.12 mm/s on average, and its splittings were typically a quarter off, and too large for tin(II)."}, "notes": ["The parameters are for atoms at rest. Velocities are for the γ ray of 23.87 keV. The splitting has the sign of eQVzz, for the excited level's tabulated quadrupole moment Q of −132 mb (Stone, IAEA, INDC(NDS)-0833, 2021).", "The isomer shift is against CaSnO₃ or SnO₂, from the density at the nucleus by a straight line that is fitted to the measured shifts of 27 sites. How well it ranks similar crystals hasn't been tested.", "Spin–orbit coupling is left out, which can move the gradients at and beside Sn. In our tests it moved some heavy elements' by next to nothing, and Bi's in Bi₂Se₃ by over half.", "Where the asymmetry is near 1, the signs and Vzz's axis say little.", "The remaining notes are on the crystal's structure and ground state.", "The gap of a halide in r²SCAN+rVV10 is typically 25 to 35% too narrow, by our tests."], "values": {"sites": {"Sn": {"isomer_shift_mm_per_s": 4.05, "quadrupole_splitting_mm_per_s": 0.63, "Vzz_1e21_V_per_m2": -6.84, "asymmetry": 0.87, "Vzz_axis": "along b"}}}, "structure": {"cell": {"a": 9.887, "b": 11.108, "c": 9.895, "beta": 113.61}, "sites": [["K", "4e", 0, 0.0792, 0.25], ["Ca", "4c", 0.25, 0.25, 0], ["Sn", "4e", 0, 0.4989, 0.25], ["Cl", "4e", 0, 0.7957, 0.25], ["Cl", "8f", 0.0321, 0.3291, 0.0855], ["Cl", "8f", 0.2007, 0.0217, 0.0735]], "relaxed_in": "r²SCAN+rVV10", "starting_structure": "a calculated one from the Alexandria database"}, "ground_state": {"method": "r²SCAN+rVV10", "program": "dft", "energy_above_hull_meV_per_atom": 79, "magnetic_order": "none"}, "notes_on_the_results": {"notes": ["By Löwdin's projections, Sn's valence shell holds 1.90 s and 1.37 p electrons, of which the p orbital along the axis of Vzz holds 0.51 electrons, and the two across it 0.43 each on average. These counts move charge from anions to cations, so they compare only between sites with like neighbours, and to about 0.03 electron. In our tests an imbalance of under 0.2 electron followed the gradient poorly. In a few test crystals an s electron was worth about +3.6 mm/s of shift, and a p electron −0.4."]}, "run_times": {"this_property": ["r²SCAN+rVV10 single point with electric field gradients (16 atoms, 96 k-points): 6 s on 16 vCPUs (AMD EPYC).", "r²SCAN+rVV10 single point (16 atoms, 96 k-points): 24 s on 16 vCPUs (Intel Xeon).", "Together these used 8.0 vCPU-minutes."]}}